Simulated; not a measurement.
{"formula": "Bi6MgO8(SO4)2", "space_group": "C2", "property": "spontaneous polarisation and its reversal", "method": {"name": "r²SCAN, by the Berry phase along a path from a relaxed non-polar structure, at 0 K", "program": "The DFT code, with our own scripts for that structure, the path, the branch and the barrier", "known_error": "In our tests on 22 ferroelectric phases, the polarisation at 0 K was typically 28% from the one measured at finite temperature and usually too high, by half or more in all five with barriers under 5 meV per atom. At worst it was 6.6 times the measured one in SrBi₂Ta₂O₉ and 3.5 times in Sn₂P₂S₆, or 1.9 and 2.3 times other published values, which we took up only after seeing those misses. No measurement tests the barrier or the field."}, "notes": ["The polarisation is the change from the reference, a non-polar structure halfway to the reversed crystal, on the one branch that the Berry phase follows over 7 points of a path from there to the crystal, which are interpolated and not relaxed. It is the charge that this route carries, and one that moves other atoms, or turns whole molecules, can give another size or the opposite sign.", "The reference was relaxed with its symmetry held, and is given with its own axes, origin and order of sites.", "The shifts of the crystal's sites run from the reference to the crystal, and are measured from the mean of the O atoms.", "The reference is the top of the path. Another route could be easier.", "The ideal field comes from the path's steepest slope of the energy against the polarisation, with the whole crystal turning over at once. Real crystals switch at far lower fields, by moving the walls between domains, if they don't break down first.", "References were sought only in the crystal's primitive cell. An antipolar order that needs a larger cell wasn't tried, and could lie far lower, even below the crystal.", "Where a cation has a lone pair, as Pb, Bi and Sn can, r²SCAN can greatly overstate the polar distortion, as it did in PbTiO₃ and Sn₂P₂S₆.", "The values leave out spin–orbit coupling.", "The remaining notes are on the crystal's structure and ground state.", "With spin–orbit coupling a gap in r²SCAN is usually too narrow, so it needn't be nearer the real one than the gap without."], "caution": "Some of these results are doubtful; see the notes after them.", "structure": {"cell": {"a": 15.557, "b": 5.543, "c": 11.347, "beta": 131.85}, "sites": [["Bi", "4c", 0.0221, 0, 0.6947], ["Bi", "4c", 0.1535, 0.5054, 0.6457], ["Bi", "4c", 0.1608, 0.5787, 0.9906], ["Mg", "2a", 0, 0.9898, 0], ["S", "4c", 0.142, 0.4674, 0.2733], ["O", "2b", 0, 0.2774, 0.5], ["O", "2b", 0, 0.7558, 0.5], ["O", "4c", 0.0696, 0.4965, 0.3145], ["O", "4c", 0.093, 0.9313, 0.9436], ["O", "4c", 0.1061, 0.2437, 0.1776], ["O", "4c", 0.1192, 0.6775, 0.1723], ["O", "4c", 0.1622, 0.7286, 0.8111], ["O", "4c", 0.1729, 0.2339, 0.8141], ["O", "4c", 0.2348, 0.9551, 0.5871]], "relaxed_in": "r²SCAN", "starting_structure": "a guess, made by putting other elements into another crystal's structure, and relaxing or resizing it with learned potentials"}, "values": {"spontaneous_polarisation_μC_per_cm2": 36.2, "switching_barrier_upper_bound_meV_per_atom": 40.4, "polar_well_depth_upper_bound_meV_per_atom": 40.4, "ideal_switching_field_upper_bound_MV_per_cm": 20.4, "its_components_along_the_axes_μC_per_cm2": {"b": 36.2}, "quanta_between_branches_μC_per_cm2": {"b": 24.4}, "shifts_along_the_polarisation_Å": {"Bi1": 0.15, "Bi2": 0.18, "Bi3": 0.59, "Mg": 0.09, "S": -0.03, "O1": 0.25, "O2": 0.24, "O3": 0.13, "O4": -0.23, "O5": -0.04, "O6": -0.1, "O7": 0.05, "O8": 0.04, "O9": -0.1}, "reference_band_gap_eV": 2.72, "reference_energy_above_the_crystal_meV_per_atom": 40.4, "reference_structure": {"space_group": "C2/m", "cell": {"a": 15.523, "b": 5.395, "c": 11.303, "beta": 132.36}, "sites": [["Bi", "4i", 0.0169, 0, 0.7028], ["Bi", "4i", 0.3296, 0, 0.0083], ["Bi", "4i", 0.347, 0, 0.3559], ["Mg", "2a", 0, 0, 0], ["S", "4i", 0.3589, 0, 0.7258], ["O", "4h", 0, 0.2599, 0.5], ["O", "4i", 0.0974, 0, 0.9472], ["O", "4i", 0.2369, 0, 0.5762], ["O", "4i", 0.4396, 0, 0.6957], ["O", "8j", 0.1163, 0.2773, 0.1782], ["O", "8j", 0.1708, 0.2537, 0.823]]}}, "ground_state": {"method": "r²SCAN", "program": "dft", "energy_above_hull_meV_per_atom": 0, "magnetic_order": "none"}, "notes_on_the_results": {"notes": ["The path has a gap at every point that was calculated.", "Another reference, in space group Fmmm, lies 57.5 meV per atom above the crystal. Its unrelaxed path's barrier is 57.5 meV per atom. It gives the same polarisation.", "The search went on to far references, which take a large shear, or a shift of over 1.2 Å for some atom or 0.56 Å as a root mean square, but any that DFT was given couldn't be relaxed, or changed too far as it relaxed.", "The remaining notes are on the crystal's structure and ground state.", "Without spin–orbit coupling, a wide gap in r²SCAN of an oxide of Bi is typically within about 10% of the measured edge of absorption."]}, "run_times": {"this_property": ["r²SCAN relaxation, 6 runs (25 atoms): from 10 s (32 k-points, 5 steps) to 51 s (24 k-points, 28 steps) on 16 vCPUs (AMD EPYC), summing to 2.3 min.", "r²SCAN single point, 2 runs (25 atoms): 12 s (160 k-points) and 17 s (144 k-points) on 16 vCPUs (AMD EPYC).", "r²SCAN single point with band energies, 2 runs (25 atoms): 10 s (32 k-points, bands at 44 k-points) and 16 s (24 k-points, bands at 66 k-points) on 16 vCPUs (AMD EPYC).", "r²SCAN single point with band energies, 2 runs (25 atoms): 24 s (24 k-points, bands at 14 k-points) and 25 s (32 k-points, bands at 15 k-points) on 4 vCPUs (AMD EPYC).", "r²SCAN single point with Berry-phase polarisation, 13 runs (25 atoms, 5×5×5 k-mesh): 13 to 25 s each on 16 vCPUs (AMD EPYC), summing to 4.2 min.", "Together these used 2.0 vCPU-hours."]}}